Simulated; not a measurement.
{"formula": "BiGa2Te4", "space_group": "I4/m", "property": "magnetic ground state among collinear orders", "method": {"name": "r²SCAN+rVV10", "program": "dft", "known_error": "On insulators without a U in our tests, it told rightly whether a magnet has a net moment or is an antiferromagnet in 124 of 135, missed measured ordered moments by 0.4 μB on average, and gave an order to 9 of 22 that really have none. Its competing phases and elements may have used any of our builds. Put on one zero, their energies agreed within 0.13 meV per atom in nine of ten, but about one magnetic run in fifty ended in another state."}, "notes": ["The moments are spins alone, and a site's is that within a sphere whose radius is about 0.4 of its atom's shortest bond.", "The values with spin–orbit coupling rest on a further run, with no atom moved and the spins started along c. All the others leave it out.", "The ground state's two gaps alone don't show whether spin–orbit coupling has inverted the bands.", "Without spin–orbit coupling, the gap in r²SCAN+rVV10 of a compound of Pb, Bi or Po can be far wider than the real one, as it is in PbTe and Bi₂Te₃.", "With spin–orbit coupling a gap in r²SCAN+rVV10 is usually too narrow, unless the bands are inverted, so it needn't be nearer the real one than the gap without."], "caution": "Some of these results are doubtful; see the notes after them.", "structure": {"cell": {"a": 8.193, "c": 6.784}, "sites": [["Bi", "2a", 0, 0, 0], ["Ga", "4d", 0, 0.5, 0.25], ["Te", "8h", 0.1868, 0.3377, 0]], "relaxed_in": "r²SCAN+rVV10", "starting_structure": "a calculated one from the Alexandria database"}, "values": {"magnetic_order": "antiferromagnetic", "kind_of_order_is_decided_in_this_method": true, "net_moment_μB_per_formula_unit": 0.0, "site_moments_μB": {"Bi": [0.42, -0.42]}, "with_spin_orbit": {"sizes_of_spin_moments_μB": {"Bi": 0.38}}, "without_it_on_the_same_k_points": {"sizes_of_spin_moments_μB": {"Bi": 0.42}}, "list_of_orders": [{"order": "the ground state's order (spins opposed in half of the Bi–Bi pairs at 6.71 Å and all at 6.78 Å)", "energy_meV_per_magnetic_atom": -8.6}, {"order": "spins opposed in half of the Bi–Bi pairs at 6.71 Å and none at 6.78 Å", "energy_meV_per_magnetic_atom": -7.6}, {"order": "parallel spins", "energy_meV_per_magnetic_atom": 0}, {"order": "spins opposed in all of the Bi–Bi pairs at 6.71 Å and none at 6.78 Å", "energy_meV_per_magnetic_atom": 3.6}]}, "ground_state": {"method": "r²SCAN+rVV10", "program": "dft", "energy_above_hull_meV_per_atom": 82}, "notes_on_the_results": {"notes": ["By their coarse meshes of k-points, the list's energies can be several meV off.", "The crystal lies 82 meV per atom above another structure of this formula, one built by analogy with a form of BiGa₂Se₄, in space group P4/nnc.", "Spins are opposed in half of the Bi–Bi pairs at 6.71 Å and in all at 6.78 Å. The spins form alternating (101) layers, 5.2 Å apart. With its spins parallel, the net moment is 1.00 μB per formula unit, which counts the spin outside the spheres too.", "This is the lowest state found from five collinear starts. The list's distances and energies, per Bi, are from rougher runs with fewer k-points, on the structure relaxed from parallel spins. With the full k-points, and relaxed only where that promised a gain, this state lies 10.1 meV per Bi below parallel spins. Relaxing this order promised next to no gain, so its structure is the one to which the parallel start relaxed. The list leaves out the state without moments, which lies at +223. In the list, the states at 0 and +3.6 are metals.", "By our own fit to the orders' energies, the couplings compete. So a non-collinear order, which this search leaves out, is likely to be lower."]}}